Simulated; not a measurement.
{"formula": "RbIrSe2", "space_group": "P-3m1", "property": "relaxed structure and formation energy", "method": {"name": "r²SCAN+rVV10", "program": "dft"}, "notes": ["A learned potential took the relaxation's first steps, and DFT finished it. No distortion of lower symmetry was looked for, except any that an order of spins or orbitals brings, so the crystal may be unstable against one.", "The values with spin–orbit coupling rest on a further run, with no atom moved. All the others leave it out.", "The hull is built from a list of measured and predicted phases of these elements, in the same method. Most of those were relaxed by a learned potential and then loosely by DFT, which in a few left the potential's cell as it was.", "In our tests the cohesive energies of 22 transition metals missed by 0.4 eV per atom on average, and a compound carries its elements' errors in proportion.", "The formation energy is relative to bcc Rb, fcc Ir and trigonal Se.", "Our list of phases has no other structure of this formula, so none was compared.", "The gap in r²SCAN+rVV10 is typically 20 to 30% too narrow, by our tests."], "values": {"formation_energy_eV_per_atom": -0.737, "energy_above_hull_meV_per_atom": 0, "cohesive_energy_eV_per_atom": 4.19, "band_gap_eV": 1.29, "gap_is_direct": false, "least_direct_gap_eV": 1.44, "density_g_per_cm3": 7.53, "volume_Å3_per_atom": 24.02, "magnetic_order": "none", "formation_energy_with_spin_orbit_eV_per_atom": -0.734, "band_gap_with_spin_orbit_eV": 1.26, "least_direct_gap_with_spin_orbit_eV": 1.38, "dimensions_of_bonding": 3, "is_polar": false, "nearest_neighbours_Å": {"Ir–Se": 2.53, "Rb–Se": 3.37}, "neighbours": {"Rb": "6 Se at 3.37 Å", "Ir": "6 Se at 2.53 Å [IrSe₆ octahedron, angles 81 to 99°]", "Se": "3 Ir at 2.53 Å and 3 Rb at 3.37 Å"}, "shortest_distances_of_other_pairs_Å": {"Rb–Ir": 3.73, "Rb–Rb": 3.86, "Ir–Ir": 3.86}, "lowest_mixture_of_other_formulas": [{"formula": "RbIr4Se8", "space_group": "C2/m", "share_of_atoms": 0.615, "formation_energy_eV_per_atom": -0.544, "structure_is_by_analogy": true}, {"formula": "Rb5Se3", "space_group": "I4/m", "share_of_atoms": 0.324, "formation_energy_eV_per_atom": -1.237, "structure_is_by_analogy": true}, {"formula": "Ir", "share_of_atoms": 0.061}], "energy_above_that_mixture_meV_per_atom": -1}, "structure": {"cell": {"a": 3.856, "c": 7.46}, "sites": [["Rb", "1a", 0, 0, 0], ["Ir", "1b", 0, 0, 0.5], ["Se", "2d", "1/3", "2/3", 0.3392]], "relaxed_in": "r²SCAN+rVV10", "before_relaxation": {"source": "a calculated one from the Alexandria database", "space_group": "P-3m1", "cell": {"a": 3.924, "c": 7.507}, "sites": [["Rb", "1a", 0, 0, 0], ["Ir", "1b", 0, 0, 0.5], ["Se", "2d", "1/3", "2/3", 0.3429]]}}, "notes_on_the_results": {"notes": ["Through its 6 Se, Ir shares edges with 6 Ir. That count leaves out Rb.", "No moments survive from a start with parallel spins.", "The band gap is indirect, from a point near k = (0.16, 0, 0.43) to a point near k = (0.26, 0, 0.38). At their nearest, the two edges' k-points lie 0.19 Å⁻¹ apart. The least direct gap lies at a point near k = (0.23, 0, 0.36). Here k is in the reciprocal axes of the conventional cell."], "on_the_method": {"known_error": "On compounds with a large volume per atom in our tests, it missed measured formation enthalpies by 0.06 eV per atom and volumes by 1.7% on average. Its competing phases and elements may have used any of our builds. Put on one zero, their energies agreed within 0.13 meV per atom in nine of ten, but about one magnetic run in fifty ended in another state."}}, "run_times": {"relaxation_and_ground_state": ["The learned potential PET-MAD, first guess at the structure, which DFT may not use (4 atoms): 17 s on 4 vCPUs (AMD EPYC).", "r²SCAN+rVV10 single point, 3 runs (4 atoms): from 6 s (75 k-points) to 10 s (450 k-points) on 4 vCPUs (Intel Xeon), summing to 24 s.", "r²SCAN+rVV10 relaxation (4 atoms, 108 k-points, 6 steps): 12 s on 4 vCPUs (Intel Xeon).", "r²SCAN+rVV10 single point with band energies, 3 runs (4 atoms, 108 k-points): from 5 s (bands at 22 k-points) to 12 s (bands at 71 k-points) on 4 vCPUs (Intel Xeon), summing to 24 s.", "r²SCAN+rVV10+SOC single point with band energies (4 atoms, 75 k-points, bands at 13 k-points): 7 s on 4 vCPUs (Intel Xeon).", "Together these used 5.6 vCPU-minutes."]}}